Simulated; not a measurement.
{"property": "core-level binding energies and their shifts (XPS)", "surface": "bare Pd(111)", "species": "SiH2I2 (diiodosilane), after a reaction on the surface. It is split into SiH (bonded to the surface's Pd), H (bonded to the surface's Pd) and 2 × I (bonded to the surface's Pd). Within the adsorbate 1 Si–H and 2 I–Si bonds opened.", "structure_from": "r²SCAN+rVV10 in our DFT code relaxed it, after a search with a learned potential. That search was for the whole adsorbate and met this product on the way, so other products may lie lower, and the barrier to it wasn't calculated. In that functional it lies at -5.53 eV from the clean slab and the free adsorbate.", "series": ["Core levels of the products of the adsorption of the disubstituted silanes, SiH2X2, on bare Pd(111), changing the group X", "Core levels of the products of the adsorption of SiH2I2 on the close-packed faces of bare metals, changing the metal"], "slab": "The slab was cut from the bulk crystal, with 4 atomic layers. The lowest 2 are held at the bulk's places. Here its cell has 64 Pd, Si, 2 H and 2 I in all, on 1.05 nm², which makes 0.95 of the added species per nm².", "definition": "A binding energy is the energy that takes one electron out of that atom's core shell, with the other electrons relaxed and the nuclei held, as in the main line of an X-ray photoelectron spectrum (XPS). It counts from the Fermi level. For a shift from a gas, the clean face's work function is added. A shift is this line less the other, so that a positive one is a higher binding energy. Its initial-state part is the change in the depth of the shell's Kohn–Sham level without a hole, and its final-state part is the rest, which is negative where the hole is better screened. Satellites, multiplets and vibrations are left out.", "method": "Plane-wave PAW DFT in VASP 6.6.1, in r²SCAN, RPBE and PBEsol, all on that one structure, with a cutoff of 450 eV, real-space projectors, Gaussian smearing of 0.15 eV, a shifted 3×3 mesh, and the Coulomb kernel cut off across the vacuum. The PAW files are Pd, Si_GW, H and I. Each energy is the difference of two self-consistent total energies, with and without the hole (ΔSCF). The hole is spherical and has no spin, and the rest of the core is frozen. The runs have no spin. The electron goes to the Fermi level. Our own classical correction, for a charge and its mirror image with the calculated dipole, takes out the repulsion of the hole's periodic images. Charges are Bader's, from critic2, and count the hole's own. They're only a rough guide to a shift, since a hole makes its atom's basin swell, and the border between two atoms of one element moves easily. So a species' gain of Bader electrons overstates what the hole draws from the slab, most of all where its atom is bonded to the surface. A bond here is a distance within about 0.4 Å of the sum of two covalent radii. For H that is 0.3 Å, so a line's fragment may be named without an H that bridges to the surface.", "scale": "The calculation gives only differences, so each functional is made to match one measured line of each element, which no shift depends on: Si 2p3/2 at 107.1 eV in SiH4 gas (our estimate from the 107.3 eV that Ozaki et al., 2016 give for Si 2p, which we take for the doublet's centre); I 3d5/2 at 627.56 eV in HI gas (as given by Beach, 1985); Pd 3d5/2 at 335.08 eV from the Fermi level in palladium (as given by NIST Technical Note 1289).", "known_errors": "Our lab check was on faces of metals, clean and with atoms or small molecules. r²SCAN missed 19 measured shifts of the substrate's own top atoms by 0.07 eV on average, or 20% of their mean size (RPBE by 0.06 eV and PBEsol by 0.06 eV), and by 0.1 at most, and had the right sign in 15 of the 15 of 0.2 eV or more. It missed 34 binding energies by 0.20 eV on average, or 0.05% (RPBE by 0.26 eV and PBEsol by 0.27 eV), and by 0.7 at most. In a change of those from one species or surface to another it missed by 0.29 eV, or 23% of the changes' mean size. That met our own marks. It had no case like this one, with such a species on this sort of substrate, so these values' errors may be larger. On the molecules by which we chose the PAW files, r²SCAN's shifts differed on average from those of all-electron PySCF, whose whole core relaxes, by 0.18 eV for Si (7%; 6 molecules; 0.11 eV in the final-state part alone), 0.05 eV for I (1%; 3 molecules; 0.32 eV in the final-state part alone) and 0.12 eV for Pd (in a shift of only 0.0; 2 molecules; 0.01 eV in the final-state part alone). In tests on Al, Cu or Ru, a line moved by 0.02 eV on average and 0.07 at most with the holes twice as far apart, at the same coverage (6 holes, in PBEsol); by 0.01 eV on average and 0.02 at most with a finer k-mesh (6 holes, in PBEsol); by 0.04 eV on average and 0.14 at most with a cutoff of 600 eV and exact projectors (6 holes, in r²SCAN). At the top of a tall species the holes' distance moved one by 0.11 eV. No thicker slab of a metal was tested. No shift of a surface species from a free molecule was checked against measurements, and such a one also has the error of the face's vacuum level. The lines are for this coverage, and include the field of the species in the other cells. In three PBEsol tests outside metals, a quarter of the coverage moved a line by 0.14 to 0.37 eV, or 14 to 27% of the species' change to the vacuum level. A line also depends on its structure: bonds 0.02 Å shorter moved one molecule's Hf 4f by 0.22 eV.", "substrate": {"about": "Its own lines are of a hole in a supercell of 64 atoms of the bulk crystal, at the slab's calculated lattice. The scales' crystals have lattices of their own, so even a pure metal's line can differ a little from the one that sets its scale.", "binding_energy_eV": {"Pd 3d5/2": {"r²SCAN": 335.09, "RPBE": 335.09, "PBEsol": 335.09}}, "clean_face's_work_function_eV": {"r²SCAN": 5.28, "RPBE": 5.08, "PBEsol": 5.4}, "work_function_with_the_species_in_r²SCAN_eV": 4.84}, "lines": [{"line": "Si 2p3/2", "atom": "Si1", "which_is": "Si in SiH, bonded to H, and to 3 Pd of the surface", "atoms_like_it_with_itself": 1, "bond_lengths_ang": {"H": [1.49], "surface Pd": [2.23, 2.24, 2.25]}, "height_over_the_clean_face's_outermost_heavy_atom_ang": 1.6, "binding_energy_eV": {"r²SCAN": 99.42, "RPBE": 99.49, "PBEsol": 99.58}, "shifts": [{"from": "free SiH2I2's Si bonded to 2 H and 2 I", "eV": {"r²SCAN": -3.32, "RPBE": -3.27, "PBEsol": -2.99}, "initial-state_part_in_r²SCAN_eV": -0.28, "final-state_part_in_r²SCAN_eV": -3.04}], "in_r²SCAN": {"bader_charge_without_and_with_the_hole_e": [1.83, 0.62], "species'_gain_of_bader_electrons_with_the_hole": 1.89, "correction_for_the_hole's_images_already_included_eV": 0.0}}, {"line": "I 3d5/2", "atom": "I2", "which_is": "I, bonded to 3 Pd of the surface", "atoms_like_it_with_itself": 2, "bond_lengths_ang": {"surface Pd": [2.65, 2.65, 2.68]}, "height_over_the_clean_face's_outermost_heavy_atom_ang": 2.1, "binding_energy_eV": {"r²SCAN": 619.23, "RPBE": 619.33, "PBEsol": 619.34}, "shifts": [{"from": "free SiH2I2's I bonded to Si", "eV": {"r²SCAN": -2.13, "RPBE": -2.18, "PBEsol": -1.91}, "initial-state_part_in_r²SCAN_eV": 1.13, "final-state_part_in_r²SCAN_eV": -3.26}], "in_r²SCAN": {"bader_charge_without_and_with_the_hole_e": [-0.06, 0.12], "species'_gain_of_bader_electrons_with_the_hole": 0.87, "correction_for_the_hole's_images_already_included_eV": 0.0}}, {"line": "Pd 3d5/2", "atom": "Pd3", "which_is": "surface Pd bonded to H and 9 Pd, and to Si of the species", "atoms_like_it_with_itself": 1, "bond_lengths_ang": {"H": [1.84], "Pd": "2.73 to 2.85", "species Si": [2.25]}, "height_over_the_clean_face's_outermost_heavy_atom_ang": 0.1, "binding_energy_eV": {"r²SCAN": 336.07, "RPBE": 335.98, "PBEsol": 335.92}, "shifts": [{"from": "the substrate's own line", "eV": {"r²SCAN": 0.99, "RPBE": 0.9, "PBEsol": 0.83}, "initial-state_part_in_r²SCAN_eV": 0.41, "final-state_part_in_r²SCAN_eV": 0.58}], "in_r²SCAN": {"bader_charge_without_and_with_the_hole_e": [-0.3, -0.03], "correction_for_the_hole's_images_already_included_eV": 0.0}}, {"line": "Pd 3d5/2", "atom": "Pd4", "which_is": "surface Pd bonded to H and 9 Pd", "atoms_like_it_with_itself": 2, "bond_lengths_ang": {"H": [1.77], "Pd": "2.72 to 2.79"}, "height_over_the_clean_face's_outermost_heavy_atom_ang": 0.1, "binding_energy_eV": {"r²SCAN": 335.05, "RPBE": 335.03, "PBEsol": 335.0}, "shifts": [{"from": "the substrate's own line", "eV": {"r²SCAN": -0.03, "RPBE": -0.06, "PBEsol": -0.09}, "initial-state_part_in_r²SCAN_eV": -0.33, "final-state_part_in_r²SCAN_eV": 0.3}], "in_r²SCAN": {"bader_charge_without_and_with_the_hole_e": [0.01, 0.21], "range_of_the_like_atoms'_initial-state_shifts_from_this_one_eV": [0.0, 0.08], "correction_for_the_hole's_images_already_included_eV": 0.0}}, {"line": "Pd 3d5/2", "atom": "Pd5", "which_is": "surface Pd bonded to 9 Pd, and to I of the species", "atoms_like_it_with_itself": 6, "bond_lengths_ang": {"Pd": "2.71 to 2.88", "species I": [2.68]}, "height_over_the_clean_face's_outermost_heavy_atom_ang": 0.0, "binding_energy_eV": {"r²SCAN": 335.11, "RPBE": 335.09, "PBEsol": 335.08}, "shifts": [{"from": "the substrate's own line", "eV": {"r²SCAN": 0.02, "RPBE": 0.0, "PBEsol": -0.01}, "initial-state_part_in_r²SCAN_eV": -0.17, "final-state_part_in_r²SCAN_eV": 0.19}], "in_r²SCAN": {"bader_charge_without_and_with_the_hole_e": [0.0, 0.19], "range_of_the_like_atoms'_initial-state_shifts_from_this_one_eV": [-0.08, 0.08], "correction_for_the_hole's_images_already_included_eV": 0.0}}, {"line": "Pd 3d5/2", "atom": "Pd6", "which_is": "surface Pd bonded to 9 Pd, and to Si of the species", "atoms_like_it_with_itself": 2, "bond_lengths_ang": {"Pd": "2.70 to 2.87", "species Si": [2.24]}, "height_over_the_clean_face's_outermost_heavy_atom_ang": 0.0, "binding_energy_eV": {"r²SCAN": 335.85, "RPBE": 335.76, "PBEsol": 335.7}, "shifts": [{"from": "the substrate's own line", "eV": {"r²SCAN": 0.76, "RPBE": 0.67, "PBEsol": 0.62}, "initial-state_part_in_r²SCAN_eV": 0.21, "final-state_part_in_r²SCAN_eV": 0.55}], "in_r²SCAN": {"bader_charge_without_and_with_the_hole_e": [-0.35, -0.08], "correction_for_the_hole's_images_already_included_eV": 0.0}}], "agreement_of_the_functionals": {"shifts_whose_sign_they_agree_on": 4, "shifts_whose_sign_they_disagree_on": 0, "other_shifts_within_0.1_eV_of_zero_in_one_or_more": 2, "their_mean_span": "0.17 eV, or 14% of the shifts' mean size"}, "clean_face's_top_atoms'_binding_energies_in_r²SCAN_eV": ["Pd bonded to 9 Pd, 0.0 Å deep: 334.83", "Pd bonded to 12 Pd, 2.2 Å deep: 335.02"], "structure": {"about": "In Å, with z along the outward normal. The atoms with lines are numbered, and the rest of the species and the slab's nearest atoms follow.", "cell_ang": [[11.004, 0.0, 0.0], [-5.502, 9.529, 0.0], [0.0, 0.0, 20.0]], "atoms": ["Si1 0.00 0.00 0.00", "I2 2.72 3.20 0.54", "Pd3 -1.46 -0.84 -1.49", "Pd4 2.69 6.30 -1.52", "Pd5 2.72 1.50 -1.53", "Pd6 1.39 -0.86 -1.53", "H 0.04 0.00 1.49", "I 1.42 -4.07 0.55", "H 2.62 7.86 -0.67", "Pd -0.06 1.62 -1.54", "Pd 1.35 -5.67 -1.56", "Pd 2.78 -3.18 -1.54", "Pd 1.27 3.98 -1.55", "Pd 4.14 3.95 -1.57", "Pd -0.06 -3.19 -1.53", "Pd 4.12 -0.83 -1.56", "Pd 2.72 -0.02 -3.80", "Pd -2.80 1.55 -1.56", "Pd -0.04 6.33 -1.57", "Pd -4.20 -0.81 -1.52", "Pd 5.47 1.52 -1.57", "Pd 1.34 -2.42 -3.82", "Pd 2.71 4.73 -3.82", "Pd 1.35 7.11 -3.82", "Pd -2.78 -0.04 -3.81", "Pd 4.12 7.10 -3.78", "Pd 1.34 2.34 -3.82", "Pd 4.09 2.34 -3.82", "Pd -0.04 -0.04 -3.80"]}, "run_times": ["the ground state of a slab in VASP, in PBEsol and then RPBE and then r²SCAN (69 atoms): 1,961 s on 16 vCPUs (AMD EPYC).", "a core hole of a slab in VASP, in PBEsol and then RPBE and then r²SCAN, 6 runs (69 atoms): 1,112 to 2,061 s each on 16 vCPUs (AMD EPYC, Intel Xeon)."]}